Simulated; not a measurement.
{"formula": "BaTa2O3(PO4)2", "space_group": "R-3m", "property": "electric field gradients and quadrupole couplings", "method": {"name": "r²SCAN", "program": "dft", "known_error": "In our tests on 74 crystals, 83 quadrupole couplings of various elements lay typically 10% from the measured ones, and within 25% four times in five, though small ones can be far off."}, "notes": ["The gradients are for atoms at rest. Vzz is the tensor's principal value of largest size. A coupling is the size of eQVzz/h, for the isotope's tabulated quadrupole moment Q (Stone, IAEA, INDC(NDS)-0833, 2021). A site's number counts its element's sites in the structure's order.", "Spin–orbit coupling is left out, which can move the gradients at and beside Ta. In our tests it moved some heavy elements' by next to nothing, and Bi's in Bi₂Se₃ by over half.", "The remaining notes are on the crystal's structure and ground state.", "In a wide-gap oxide of Ti, V, Nb, Ta, Mo or W, the gap in r²SCAN is typically 0 to 15% below the measured edge of absorption, by our tests."], "structure": {"cell": {"a": 5.29, "c": 29.153}, "sites": [["Ba", "3a", 0, 0, 0], ["Ta", "6c", 0, 0, 0.1292], ["P", "6c", 0, 0, 0.3997], ["O", "6c", 0, 0, 0.3481], ["O", "9d", 0.5, 0, 0.5], ["O", "18h", 0.1588, 0.8412, 0.5819]], "relaxed_in": "r²SCAN", "starting_structure": "a calculated one, made by putting other elements into a structure from the Materials Project or the Crystallography Open Database and relaxing it with the learned potential PET-OMat"}, "values": {"sites": {"Ba": {"Vzz_1e21_V_per_m2": -1.81, "asymmetry": 0.0, "isotope": "137Ba", "quadrupole_coupling_size_MHz": 10.3, "highest_NQR_line_MHz": 5.17}, "Ta": {"Vzz_1e21_V_per_m2": -6.66, "asymmetry": 0.0, "isotope": "181Ta", "quadrupole_coupling_size_MHz": 510, "highest_NQR_line_MHz": 109}, "P": {"Vzz_1e21_V_per_m2": -3.66, "asymmetry": 0.0}, "O1": {"Vzz_1e21_V_per_m2": 7.52, "asymmetry": 0.0, "Vzz_axis": "along c (towards a neighbouring P)", "isotope": "17O", "quadrupole_coupling_size_MHz": 4.66, "highest_NQR_line_MHz": 1.4}, "O2": {"Vzz_1e21_V_per_m2": 2.07, "asymmetry": 0.31, "Vzz_axis": "towards a neighbouring Ta", "isotope": "17O", "quadrupole_coupling_size_MHz": 1.28, "highest_NQR_line_MHz": 0.377}, "O3": {"Vzz_1e21_V_per_m2": 9.9, "asymmetry": 0.14, "Vzz_axis": "towards a neighbouring P", "isotope": "17O", "quadrupole_coupling_size_MHz": 6.13, "highest_NQR_line_MHz": 1.83}}}, "ground_state": {"method": "r²SCAN", "program": "dft", "energy_above_hull_meV_per_atom": 0, "magnetic_order": "none"}, "notes_on_the_results": {"notes": ["By Löwdin's projections, O1's p orbital along the axis of Vzz holds 1.57 electrons, and the two across it 1.75 each on average; O2's p orbital along the axis of Vzz holds 1.59 electrons, and the two across it 1.65 each on average; O3's p orbital along the axis of Vzz holds 1.55 electrons, and the two across it 1.78 each on average. These counts move charge from anions to cations, so they compare only between sites with like neighbours, and to about 0.03 electron. In our tests such counts followed large changes of a gradient, but not always those of about 10%."]}, "run_times": {"this_property": ["r²SCAN single point with electric field gradients (16 atoms, 196 k-points): 12 s on 4 vCPUs (AMD EPYC).", "r²SCAN single point (16 atoms, 196 k-points): 18 s on 4 vCPUs (AMD EPYC).", "Together these used 2.0 vCPU-minutes."]}}